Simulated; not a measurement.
{"formula": "CaBi2", "space_group": "Cmcm", "property": "the elastic constants, and the bulk, shear and Young's moduli, in HSE06", "method": {"name": "small strains in HSE06, starting from the crystal as relaxed in HSE06", "program": "dft", "run_in": "HSE06", "as_run": ["The DFT code strained the relaxed crystal in HSE06. Its stresses are corrected for a coarse k-mesh by runs of r²SCAN. r²SCAN has next to no gap there, so a second coarse mesh checks that correction."], "in_general": "The crystal is relaxed in HSE06, with D3 dispersion if its ground state is in HSE06+D3 or has layers, chains or molecules, and strained slightly along each independent direction, in its magnetic order. Each cell's atoms are relaxed on a coarse k-mesh, and r²SCAN's change of stress on a fine one corrects for that, except in magnetic, correlated or nearly gapless insulators. The moduli are Hill's means at 0 K. The DFT code relaxes the crystal and each strained cell's atoms, and gives the stresses. Our own scripts combine them and fit the constants.", "caveats": ["Those differ slightly, which adds to the error of any difference between the runs, and can by itself fail a check."]}, "caution": "Some of these results are doubtful; see the notes after them.", "values": {"bulk_modulus_in_HSE06_in_GPa": 40, "shear_modulus_in_HSE06_in_GPa": 18, "Young's_modulus_in_HSE06_in_GPa": 48}, "structure": {"cell": {"a": 4.783, "b": 17.137, "c": 4.527}, "sites": [["Ca", "4c", 0, 0.1005, 0.25], ["Bi", "4c", 0, 0.4359, 0.25], ["Bi", "4c", 0, 0.7422, 0.25]], "relaxed_in": "HSE06", "starting_structure": "a measured one from the Crystallography Open Database"}, "notes_on_the_results": {"notes": ["The DFT code strained the relaxed crystal in HSE06. Its stresses are corrected for a coarse k-mesh by runs of r²SCAN. r²SCAN has next to no gap there, so a second coarse mesh checks that correction.", "Elastic constants in GPa (atoms relaxed under strains of about 2%, x along a and y in the plane of a and b): C₁₁ = 74.4, C₁₂ = 18.4, C₁₃ = 40.5, C₂₂ = 58.8, C₂₃ = 25.1, C₃₃ = 61.0, C₄₄ = 22.9, C₅₅ = 26.3, C₆₆ = 11.8.", "A polycrystal, by Hill's mean: bulk modulus 39.6 GPa, shear modulus 18.4 GPa, Young's modulus 47.8 GPa, Poisson's ratio 0.30.", "A strain moves atoms by up to 0.12 Å, so a constant may depend on the strain's size.", "With 189 k-points on the coarse mesh in place of 100, the bulk and shear moduli are 39.8 and 18.7 GPa, and single strains' stiffnesses move by up to 6%.", "Held at HSE06's lattice and not its own, and with its atoms relaxed, r²SCAN gives a bulk modulus of 40.3 GPa and a shear modulus of 18.6 GPa."], "on_the_method": {"caveats": ["With 189 k-points on the coarse mesh in place of 100, the bulk and shear moduli are 39.8 and 18.7 GPa, and single strains' stiffnesses move by up to 6%."]}}, "run_times": {"this_calculation": ["r²SCAN relaxation in a fixed cell for the elastic constants, 7 runs (6 atoms, 2,940 k-points): from 78 s (4 steps) to 4.4 min (13 steps) on 16 vCPUs, summing to 14 min.", "HSE06 relaxation in a fixed cell for the elastic constants, 6 runs (6 atoms, 100 k-points): from 2.5 min (4 steps) to 10 min (6 steps) on 16 vCPUs, summing to 35 min.", "r²SCAN single point for the elastic constants, 12 runs (6 atoms): from 8 s (100 k-points) to 13 s (189 k-points) on 4 vCPUs, summing to 2.2 min.", "r²SCAN single point for the elastic constants, 6 runs (6 atoms, 2,940 k-points): 18 to 65 s each on 16 vCPUs (AMD EPYC), summing to 3.0 min.", "HSE06 single point for the elastic constants, 6 runs (6 atoms, 189 k-points): 2.2 to 6.3 min each on 16 vCPUs (AMD EPYC), summing to 23 min.", "Together these used 20 vCPU-hours."]}}